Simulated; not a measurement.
{"defect": "a vacancy of Ga", "passivant": "3 H", "place": "3.2 Å into the Al₀.₂₅Ga₀.₇₅N from interface 1, the metal face, (0001), of Al₀.₂₅Ga₀.₇₅N under Si₃N₄", "stack": "Si₃N₄ on the polar faces of Al₀.₂₅Ga₀.₇₅N", "series": ["H at one Ga vacancy (at Ga120, a vacancy of Ga) in a stack of Si₃N₄ on the polar faces of Al₀.₂₅Ga₀.₇₅N, by the number of passivating atoms", "3 H, at the vacancy that Ga120 leaves in a stack of Si₃N₄ on the polar faces of Al₀.₂₅Ga₀.₇₅N, and in stacks of the same bonding, by the channel's share of Al"], "model": "The clean cell has 292 atoms and is 11.5 × 11.5 Å in the plane. It repeats 12 Å of Al₀.₂₅Ga₀.₇₅N and 11 Å of amorphous Si₃N₄, with no vacuum. In the plane the Al₀.₂₅Ga₀.₇₅N has r²SCAN's lattice constant of GaN (a = 3.184 Å). About a quarter of each plane's cations are Al, at random, but its band edges are an ordered alloy's. The film is one small network of about 3.0 g/cm³, which stands in for the glass. 10% of its atoms are H, which its band edges and permittivity leave out. Interface 1 has ten Ga–N and three Al–N bonds to the film. Interface 2 has seven N–Si bonds to the film, with three threefold N atoms left unbonded to it. Both faces' bonding was chosen by counting electrons, to fill every bond and to offset the crystal's polarisation. In r²SCAN the highest filled level, which lies mostly on N in the film, is 0.5 eV over the channel's valence edge. The cell has one twofold N atom, five fourfold N atoms and one fivefold Si atom. The cell has the bonds of a model of Si₃N₄ on the polar faces of GaN. That is one of 48 networks that were annealed by switching bonds under a model of springs, with 21 H atoms on chosen sorts of site. The learned potential PET-MAD relaxed the lowest, and r²SCAN chose among eight for a low energy, a clean gap, a small field in the channel and a usual density. The cell was aged until 47 anneals and pushes with PET-MAD proposed nothing that r²SCAN put 0.01 eV lower. r²SCAN then relaxed its atoms and its period. A real interface has many local structures, and this is only one.", "method": "Plane-wave PAW DFT in our DFT code, with waves that fade out about a cutoff of 510 eV and end at 561, the one k-point (¼, ¼, ¼) and 0.01 eV of Gaussian smearing. The meta-GGA r²SCAN and the screened hybrid HSE06 each relaxed all the atoms, at a fixed lattice. The learned potential PET-MAD, which knows no charge, relaxed 86 starts of the bare defect and 62 with the passivant, and proposed their forms. Rough neutral single points, and then the relaxed states' orbitals, suggested which charges could be stable with the Fermi level between about 0.0 and 4.0 eV on HSE06's scale below. No charge past ±4 was tried, nor past ±2 in a cell that differs from the clean one only by an O atom or an added H. This case is an exception, as its search went on to +6. r²SCAN relaxed the likeliest forms, and any that were built by rule, with the charge +4, +3, +2, +1, 0, −1, −2 or −3 when bare and +6, +3, +2, +1 or 0 with the passivant. In each charge that the bare defect or the passivated one held, it also relaxed any new form among the lowest two that another learned potential found from those forms and 32 or more distortions. For the bare and the passivated defect that search had two rounds, whose starts and forms are counted together, repeats included. The second had more and other distortions, and handed up to twice as many forms to r²SCAN. HSE06 relaxed the lowest of them, and further starts. Each charge's lowest state was then solved again with a free spin and a search for lower electronic states. A charge counts only if it stays at the defect, and its periodic images are removed by this study's own solution of Komsa and Pasquarello's model for layered dielectrics. The single points are only of the charges that HSE06 holds. So small a cell can't show a shallow level. A layer's band edges are calculated apart, in the same functional on a k-mesh, and lined up by the potential at its inner atoms. They are the bulk material's, and lack a thin layer's confinement, though a monolayer's are those of the lone sheet. A crystal's have r²SCAN's shift from spin–orbit coupling, which nothing else has, and a glass's lie in the tails of its bands. No energy has vibrations or temperature.", "known_errors": "Against 10 measured activation energies of H₂'s reaction with dangling bonds and of the H's loss, with zero-point terms, HSE06 was 0.35 eV off on average (16% of their size). That missed our marks, but beat predicting no change between like cases. The others' mean misses were: HISS 0.36 eV (17%), r²SCAN 0.39 eV (18%). At the Si and Ge of a channel, its barriers counted from H₂ in the gas were on average 0.33 eV too low (21%), and its energies to free an H atom 0.48 eV too high (18%). Some of the measured barriers count from H₂ dissolved in the oxide, which could move that first error by 0.1 eV (6%) either way. Those are all in Si, SiGe, SiC or SiO₂, and no other material's, passivant's or step's energy was checked. r²SCAN's anharmonic X–H stretches were on average 2.6% from 12 measured ones, some of them on free surfaces. That failed our check, as it did no better between like cases than predicting no change. Against 10 measured levels of dangling bonds at Si and SiC under SiO₂, HSE06 was 0.58 eV off on average (28% of the gap). That failed our check, as it did no better between like cases than predicting no change. On Si its +1/0 levels were on average 0.31 eV too low (28%), and its 0/−1 levels 0.13 eV too high (12%). On SiC those of a C adatom over a second-layer C, which may not be the measured centre, were 2.01 eV too high (62%). On the hollow site, which was tried afterwards, its +1/0 level was 0.43 eV too low (13%), and its 0/−1 level 0.92 eV too high (28%). Against 46 measured levels of main-group defects in bulk crystals, placed in the middle of such stacks' channels, HSE06 gave a value for 43, and was 0.13 eV off on average (7% of the gap). That missed our marks, but beat predicting no change between like cases. Against 24 measured levels of transition metals placed likewise, HSE06 was 0.18 eV off on average (13% of the gap). That passed our check. Against 9 measured levels in insulators, which are less surely assigned, HSE06 gave a value for 7, and was 0.54 eV off on average (8% of the insulator's calculated gap), mostly too low. That missed our marks, but beat predicting no change between like cases. Against 36 measured valence offsets at insulators, HSE06 was 0.73 eV off on average (36% of their size), mostly too low. That missed our marks, but beat predicting no change between like cases. HSE06's isotropic hyperfine couplings were a median of 22% from 9 measured ones. That missed our marks, but beat predicting no change between like cases. This stack's HSE06 barrier for holes from Al₀.₂₅Ga₀.₇₅N into amorphous Si₃N₄, at its (0001) face, is 0.83 eV (19% of the latter layer's calculated gap) under one laboratory's measurement. This stack's HSE06 barrier for electrons from Al₀.₂₅Ga₀.₇₅N into amorphous Si₃N₄, at its (0001) face, is 0.70 eV (94%) over one laboratory's measurement. At the nitride's K centre (a dangling bond on Si with three N behind it), HSE06 had the neutral's spin on that Si, as measured, at 6 of 6 sites, and the measured negative U at 2 of 6 sites (with no value at 1). The mean of its two levels was 1.22 eV too low (27% of the gap). This is no independent check. A 4×4 k-mesh moved r²SCAN's formation energies of seven defects by up to 0.03 eV (about 1%) in a stack on Si that is 12 Å wide, and a Si vacancy's by 0.18 eV (about 5%) in one of 11 Å. The search for forms had one round unless the method says two, and it can miss a lower one, above all in a glass. After one round, a harder search put some charge over 0.1 eV lower in r²SCAN in 18 of 70 random defects, by 0.55 eV on average (19% of those formation energies) and up to 1.3. After two, a third round did so in 8 of 50 others, by 0.47 eV on average (23% of those formation energies) and up to 1.0. A state with fewer than two unpaired electrons had our DFT code's light search for lower electronic states, and its standard one lowered none of 180 such states. In 139 defects, VASP's r²SCAN levels on the same structures differed by 0.02 eV on average (0.8% of the first layer's HSE06 gap). In 73 cases drawn at random, a wider search from another seed found a passivated form over 0.1 eV lower in r²SCAN for 21, by up to 3.44 eV (74% of its binding energy). In 69 cases, VASP's r²SCAN binding energy on the same structures differed by 0.03 eV on average (0.5%).", "notes": ["The lone interstitial: In HSE06's charge +1 it brings the new bonds N5–Al50 and N65–H293. In HSE06's charge −1 it brings the new bonds Al50–H293, Al51–H293 and Al56–H293.", "In HSE06 the valence band of amorphous Si₃N₄ reaches into the gap of Al₀.₂₅Ga₀.₇₅N, to 0.78 eV, so a level or a Fermi level under that lies in that band.", "Bare: In HSE06's charge +4, +3 and +2 a neighbouring N has moved into the vacant site and left its own, which makes another defect. So a level between such a charge and another joins two different defects.", "Bare: In HSE06 these atoms have left their sites in the clean stack, by up to 2.9 Å: in charge +2, N104. The energies and levels of such a charge include that rearrangement.", "Bare: In charge +1 the atoms ended in different forms in HSE06 and r²SCAN, so part of their difference is one of structure.", "Bare: HSE06's charge +1 has opposed spins, and is a broken-symmetry state."], "conventions": "Edges, levels and orbitals count from each functional's own valence edge of Al₀.₂₅Ga₀.₇₅N, where that layer comes nearest to the bare defect, though a lone interstitial inside that layer counts from the edge at its own place. A built-in field makes that edge vary with depth, which moves any energy that changes the charge. A binding energy is what it takes to remove the passivant, and a reaction energy is negative where passivation gives energy off. An energy at an edge or at mid-gap has the Fermi level there in Al₀.₂₅Ga₀.₇₅N, and each defect in its lowest held charge. Atoms keep their numbers in the clean stack, added ones follow those, and z runs across the layers. Each near atom is at its periodic image nearest the defect, so a bond may cross the cell's edge. An IAO charge is an atom's charge in our DFT code's intrinsic atomic orbitals.", "band_edges_eV": {"HSE06": {"Al₀.₂₅Ga₀.₇₅N": {"valence": 0.0, "conduction": 3.72}, "amorphous Si₃N₄": {"valence": 0.78, "conduction": 5.23}}, "HISS": {"Al₀.₂₅Ga₀.₇₅N": {"valence": 0.0, "conduction": 4.6}, "amorphous Si₃N₄": {"valence": 0.71, "conduction": 5.98}}, "TASK": {"Al₀.₂₅Ga₀.₇₅N": {"valence": 0.0, "conduction": 3.68}, "amorphous Si₃N₄": {"valence": 0.88, "conduction": 5.39}}, "r²SCAN": {"Al₀.₂₅Ga₀.₇₅N": {"valence": 0.0, "conduction": 2.9}, "amorphous Si₃N₄": {"valence": 0.84, "conduction": 4.39}}, "G₀W₀ from HSE06, in the bulk crystal, on HSE06's scale, with no like correction to the defect's levels": {"known_error": "G₀W₀'s edges aren't shown to be better than the hybrids'. It has no vertex terms or vibrations, its gap of Si is 1.41 eV, or 26% over the 1.12 measured at room temperature, and a start from r²SCAN made seven crystals' gaps 6 to 15% narrower.", "Al₀.₂₅Ga₀.₇₅N": {"valence": -0.83, "conduction": 3.66}}}, "binding_energy_eV": {"against 3 free H atoms": {"with both in charge +1": {"HSE06": 13.82, "HISS": 13.88}, "with both in charge 0": {"HSE06": 14.09, "HISS": 14.21, "r²SCAN": 13.77}, "at the valence edge": {"HSE06": 11.62, "HISS": 11.1, "r²SCAN": 13.02}, "at mid-gap": {"HSE06": 13.84, "HISS": 13.97, "r²SCAN": 13.43}, "at the conduction edge": {"HSE06": 8.83, "HISS": 7.77, "r²SCAN": 9.53}}, "against 3 separate atoms of interstitial H, as found at one place 5.8 Å into the Al₀.₂₅Ga₀.₇₅N": {"at the valence edge, where HSE06 gives that the charge +1": {"r²SCAN": 2.71}, "at mid-gap, where HSE06 gives that the charge +1": {"HSE06": 7.33, "r²SCAN": 7.46}, "at the conduction edge, where HSE06 gives that the charge −1": {"HSE06": 5.13, "r²SCAN": 6.36}}}, "reaction_energy_at_mid-gap_eV": {"exchanging atoms with H₂ molecules": {"HSE06": -7.04, "HISS": -7.19, "r²SCAN": -6.42}}, "effect on the gap of Al₀.₂₅Ga₀.₇₅N": {"bare, it has a deep level in the gap, though the search didn't reach charge +5, which may be lower; with the passivant, it has a deep level in the gap": ["HSE06", "HISS", "TASK"], "bare, it has a deep level in the gap, though the search didn't reach charge +5, which may be lower; with the passivant, it is neutral across the gap": ["r²SCAN"]}, "lowest_held_charges_as_the_Fermi_level_rises_through_that_gap": {"bare": {"HSE06": ["+4", "+3", "0", "−1", "−2", "−3"], "HISS": ["+4", "+3", "+1", "0", "−1", "−2", "−3"], "TASK": ["+3", "+1", "0", "−1", "−2", "−3"], "r²SCAN": ["+3", "0", "−1", "−2", "−3"]}, "passivated": {"HSE06": ["+1", "0"], "HISS": ["+1", "0"], "TASK": ["+1", "0"], "r²SCAN": ["0"]}}, "charge_transition_levels_eV": {"bare": {"+4/+3": {"HSE06": 0.16, "HISS": 0.61, "TASK": -0.23}, "+3/+2, which are never the lowest together in HSE06": {"HSE06": 1.14, "HISS": 1.6, "TASK": 0.63, "r²SCAN": 0.51}, "+3/0": {"HSE06": 0.99, "HISS": 1.21, "TASK": 0.24, "r²SCAN": 0.25}, "+2/+1, which are never the lowest together in HSE06": {"HSE06": 0.89, "HISS": 0.56, "TASK": -0.21, "r²SCAN": 0.41}, "+1/0, which are never the lowest together in HSE06": {"HSE06": 0.92, "HISS": 1.48, "TASK": 0.29, "r²SCAN": -0.17}, "0/−1": {"HSE06": 1.61, "HISS": 2.07, "TASK": 1.09, "r²SCAN": 1.12}, "−1/−2": {"HSE06": 1.92, "HISS": 2.43, "TASK": 1.41, "r²SCAN": 1.44}, "−2/−3": {"HSE06": 2.37, "HISS": 2.87, "TASK": 1.89, "r²SCAN": 1.9}}, "passivated": {"+1/0": {"HSE06": 0.65, "HISS": 1.15, "TASK": 0.15}}}, "agreement_of_the_functionals": {"spread_of_the_binding_energy_at_mid-gap": "0.54 eV, or 4% of HSE06's binding energy", "all_give_the_reaction_with_the_elements_one_sign": true}, "bare_at_mid-gap_in_HSE06": [{"charge": "−1", "net_spin_moment_mu_B": 2, "atoms": [{"atom": "N105", "bonds_angstrom": {"Ga90": 1.923, "Ga119": 1.924, "Ga114": 1.924}, "bond_angles_degrees": [114.7, 115.9, 116.9], "iao_charge": -0.58, "iao_charge_in_the_clean_stack": -0.85}, {"atom": "N97", "bonds_angstrom": {"Al106": 1.891, "Ga111": 1.935, "Ga82": 1.946}, "bond_angles_degrees": [113.4, 117.6, 119.1], "iao_charge": -0.63, "iao_charge_in_the_clean_stack": -0.9}, {"atom": "N104", "bonds_angstrom": {"Ga89": 1.847, "Ga118": 1.865, "Ga108": 1.866}, "bond_angles_degrees": [110.1, 111.0, 114.2], "iao_charge": -0.91, "iao_charge_in_the_clean_stack": -0.85}, {"atom": "N135", "bonds_angstrom": {"Ga150": 1.857, "Ga142": 1.876, "Ga149": 1.886}, "bond_angles_degrees": [112.8, 115.6, 126.1], "iao_charge": -0.89, "iao_charge_in_the_clean_stack": -0.83}], "distances_across_the_defect_angstrom": {"N105–N104": 3.46, "N97–N104": 3.53, "N105–N97": 3.64, "N97–N135": 3.69, "N105–N135": 3.69, "N104–N135": 3.75}, "largest_move_of_a_host_atom_angstrom": {"within 5 Å": 0.3, "beyond": 0.07}, "hirshfeld_spins": {"N97": 0.74, "N105": 0.74}, "hyperfine_couplings_MHz": [{"atom": "N105", "isotope": "N-14", "isotropic": 18.6, "principal_values": [-0.6, -0.5, 57.0]}, {"atom": "N97", "isotope": "N-14", "isotropic": 16.8, "principal_values": [-2.7, -2.3, 55.3]}, {"atom": "N104", "isotope": "N-14", "isotropic": 5.4, "principal_values": [3.4, 3.7, 9.0]}, {"atom": "N100", "isotope": "N-14", "isotropic": 2.5, "principal_values": [1.3, 1.3, 4.8]}], "localised_orbitals": [{"eV": 0.72, "spin": "up", "filling": 1.0, "share_on_the_near_atoms": 0.38, "largest_shares": {"N104": 0.3, "N261": 0.12, "N281": 0.05, "N253": 0.05}}, {"eV": 0.78, "spin": "down", "filling": 1.0, "share_on_the_near_atoms": 0.45, "largest_shares": {"N104": 0.27, "N253": 0.13, "N243": 0.06, "N135": 0.06}}, {"eV": 0.94, "spin": "up", "filling": 1.0, "share_on_the_near_atoms": 0.57, "largest_shares": {"N135": 0.44, "N253": 0.18}}, {"eV": 1.12, "spin": "down", "filling": 1.0, "share_on_the_near_atoms": 0.72, "largest_shares": {"N135": 0.41, "N104": 0.22, "N253": 0.09}}, {"eV": 2.35, "spin": "down", "filling": 0.0, "share_on_the_near_atoms": 0.84, "largest_shares": {"N97": 0.34, "N105": 0.3, "N104": 0.06}}, {"eV": 2.66, "spin": "down", "filling": 0.0, "share_on_the_near_atoms": 0.83, "largest_shares": {"N105": 0.38, "N97": 0.35}}], "included_correction_for_periodic_images_eV": 0.1}], "passivated_in_HSE06": [{"charge": "+1", "net_spin_moment_mu_B": 1, "atoms": [{"atom": "H293", "bonds_angstrom": {"N97": 1.015}, "iao_charge": 0.26}, {"atom": "H294", "bonds_angstrom": {"N104": 1.014}, "iao_charge": 0.27}, {"atom": "H295", "bonds_angstrom": {"N135": 1.02}, "iao_charge": 0.26}, {"atom": "N105", "bonds_angstrom": {"Ga114": 1.941, "Ga119": 1.941, "Ga90": 1.952}, "bond_angles_degrees": [114.4, 114.6, 115.8], "iao_charge": -0.6, "iao_charge_in_the_clean_stack": -0.85}, {"atom": "N97", "bonds_angstrom": {"H293": 1.015, "Al106": 1.912, "Ga111": 1.97, "Ga82": 1.989}, "bond_angles_degrees": [103.3, 106.7, 107.8, 109.9, 113.6, 114.9], "iao_charge": -0.86, "iao_charge_in_the_clean_stack": -0.9}, {"atom": "N104", "bonds_angstrom": {"H294": 1.014, "Ga89": 1.941, "Ga118": 1.952, "Ga108": 1.957}, "bond_angles_degrees": [103.9, 107.5, 109.3, 109.9, 111.1, 114.8], "iao_charge": -0.82, "iao_charge_in_the_clean_stack": -0.85}, {"atom": "N135", "bonds_angstrom": {"H295": 1.02, "Ga149": 1.977, "Ga150": 1.999, "Ga142": 2.021}, "bond_angles_degrees": [95.3, 96.9, 109.1, 111.6, 115.3, 123.9], "iao_charge": -0.79, "iao_charge_in_the_clean_stack": -0.83}], "distances_across_the_defect_angstrom": {"N97–N104": 3.43, "N105–N104": 3.45, "N105–N97": 3.48, "N97–N135": 3.58, "N105–N135": 3.65, "N104–N135": 3.76}, "new_bonds_angstrom": {"N97–H293": 1.01, "N104–H294": 1.01, "N135–H295": 1.02}, "largest_move_of_a_host_atom_angstrom": {"within 5 Å": 0.28, "beyond": 0.04}, "hirshfeld_spins": {"N105": 0.73}, "hyperfine_couplings_MHz": [{"atom": "Ga119", "isotope": "Ga-69", "isotropic": -107.3, "principal_values": [-109.3, -106.8, -105.8]}, {"atom": "Ga114", "isotope": "Ga-69", "isotropic": -106.3, "principal_values": [-108.3, -105.8, -104.8]}, {"atom": "N105", "isotope": "N-14", "isotropic": 29.8, "principal_values": [-8.2, -8.1, 105.6]}, {"atom": "Ga90", "isotope": "Ga-69", "isotropic": -98.3, "principal_values": [-103.1, -100.2, -91.7]}], "localised_orbitals": [{"eV": 1.32, "spin": "down", "filling": 0.0, "share_on_the_near_atoms": 0.8, "largest_shares": {"N105": 0.64}}], "included_correction_for_periodic_images_eV": 0.11}, {"charge": "0", "net_spin_moment_mu_B": 0, "atoms": [{"atom": "H293", "bonds_angstrom": {"N97": 1.021}, "iao_charge": 0.28}, {"atom": "H294", "bonds_angstrom": {"N104": 1.021}, "iao_charge": 0.29}, {"atom": "H295", "bonds_angstrom": {"N135": 1.024}, "iao_charge": 0.28}, {"atom": "N105", "bonds_angstrom": {"Ga114": 1.891, "Ga119": 1.891, "Ga90": 1.899}, "bond_angles_degrees": [108.1, 108.5, 109.6], "iao_charge": -0.94, "iao_charge_in_the_clean_stack": -0.85}, {"atom": "N97", "bonds_angstrom": {"H293": 1.021, "Al106": 1.906, "Ga111": 1.956, "Ga82": 1.979}, "bond_angles_degrees": [101.0, 103.4, 109.8, 113.2, 113.7, 115.0], "iao_charge": -0.87, "iao_charge_in_the_clean_stack": -0.9}, {"atom": "N104", "bonds_angstrom": {"H294": 1.021, "Ga89": 1.933, "Ga108": 1.944, "Ga118": 1.946}, "bond_angles_degrees": [101.7, 104.4, 109.2, 111.1, 114.8, 115.1], "iao_charge": -0.83, "iao_charge_in_the_clean_stack": -0.85}, {"atom": "N135", "bonds_angstrom": {"H295": 1.024, "Ga149": 1.967, "Ga150": 1.996, "Ga142": 2.004}, "bond_angles_degrees": [93.0, 100.0, 107.4, 111.9, 115.3, 124.0], "iao_charge": -0.8, "iao_charge_in_the_clean_stack": -0.83}], "distances_across_the_defect_angstrom": {"N105–N104": 3.23, "N105–N97": 3.27, "N97–N104": 3.43, "N105–N135": 3.43, "N97–N135": 3.57, "N104–N135": 3.74}, "new_bonds_angstrom": {"N97–H293": 1.02, "N104–H294": 1.02, "N135–H295": 1.02}, "largest_move_of_a_host_atom_angstrom": {"within 5 Å": 0.27, "beyond": 0.03}, "included_correction_for_periodic_images_eV": 0.0, "near_atoms_angstrom": {"H293": [0.77, 0.42, -0.55], "H294": [-0.55, -0.9, -0.59], "H295": [-0.1, 0.42, 1.22], "N97": [1.75, 0.59, -0.81], "N105": [-1.45, 1.25, -0.76], "N104": [-0.64, -1.87, -0.88], "N135": [-0.12, 0.18, 2.21], "Ga149": [-0.59, -1.73, 2.35], "Ga111": [2.96, -0.79, -0.14], "Al106": [2.1, 2.33, -0.09], "Ga108": [0.77, -3.05, -0.24], "Ga114": [-1.03, 2.99, -0.16], "Ga82": [1.65, 0.51, -2.78], "Ga142": [1.8, 0.51, 2.69], "Ga119": [-3.19, 0.77, -0.18], "Ga90": [-1.46, 1.26, -2.66], "Ga118": [-2.42, -2.32, -0.26], "Ga150": [-1.61, 1.45, 2.6], "Ga89": [-0.57, -1.8, -2.81], "N75": [-0.13, -0.01, -3.39], "N121": [2.05, 2.29, 1.83], "N91": [0.78, 3.53, -0.73], "N129": [-1.06, 3.13, 1.8]}}], "hydrogen's_vibrations_in_r²SCAN": {"charge": "0", "stretches_with_only_that_bond's_atoms_moving_per_cm": [{"bond": "N135–H295", "length_angstrom": 1.027, "with_H": {"harmonic": 3337, "anharmonic_fundamental": 3172}, "with_D": {"harmonic": 2438, "anharmonic_fundamental": 2350}}], "harmonic_modes_of_its_H_with_all_other_atoms_held_per_cm": [821, 905, 930, 981, 1046, 1066, 3232, 3239, 3277], "their_zero_point_energy_eV": {"H": 0.961, "D": 0.68}}, "higher_forms_with_the_passivant": {"charge 0": {"r²SCAN": [{"eV_higher": 0.06, "net_spin_moment_mu_B": 0, "new_bonds_angstrom": {"N97–H294": 1.02, "N105–H293": 1.02, "N135–H295": 1.02}}, {"eV_higher": 0.14, "net_spin_moment_mu_B": 0, "new_bonds_angstrom": {"N97–H294": 1.02, "N104–H295": 1.02, "N105–H293": 1.02}}, {"eV_higher": 1.6, "net_spin_moment_mu_B": 0, "new_bonds_angstrom": {"N97–H293": 1.03, "N104–H294": 1.03, "N121–H295": 1.02}, "broken_bonds_angstrom": {"N121–Ga142": 2.96}}, {"eV_higher": 2.34, "net_spin_moment_mu_B": 0, "new_bonds_angstrom": {"N75–H295": 1.01, "Ga82–H295": 1.89, "N104–H293": 1.03, "N135–H294": 1.03}, "broken_bonds_angstrom": {"N75–Ga82": 2.83}}, {"eV_higher": 5.35, "net_spin_moment_mu_B": 0, "new_bonds_angstrom": {"N75–H294": 1.02, "Ga82–H294": 1.88, "N123–H295": 1.02, "N135–H293": 1.04, "Ga149–H295": 1.89}, "broken_bonds_angstrom": {"N75–Ga82": 2.79, "N123–Ga149": 2.75}}]}}, "charges_tried_and_not_held_with_the_passivant": {"HSE06": {"+2": "a hole lay in the stack's own filled states, wholly or in part"}, "r²SCAN": {"+3": "a hole lay in the stack's own filled states, wholly or in part", "+2": "a hole lay in the stack's own filled states, wholly or in part"}}, "run_times": ["r²SCAN relaxation in our DFT code, 87 runs (291 to 293 atoms): 58 to 1,696 s each on 16 vCPUs (AMD EPYC, AMD EPYC 9755, Intel Xeon, Intel Xeon 6975P-C, Intel Xeon Platinum 8259CL).", "search of the defect's forms with the learned potential PET-MAD, 6 runs (291 to 294 atoms): 296 to 677 s each on 16 vCPUs (AMD EPYC, Intel Xeon).", "r²SCAN single point with a search for lower states in our DFT code, 13 runs (291 to 293 atoms): 136 to 737 s each on 16 vCPUs (AMD EPYC, Intel Xeon).", "r²SCAN rough single points on the proposed forms in our DFT code, 22 runs (291 to 294 atoms): 65 to 424 s each on 16 vCPUs (AMD EPYC, AMD EPYC 9755, Intel Xeon, Intel Xeon Platinum 8488C).", "relaxations with a learned potential, and not DFT, 21 runs (291 to 294 atoms): 5 to 17 s each on one shared H100.", "HSE06 relaxation in our DFT code, 7 runs (291 to 292 atoms): 329 to 1,383 s each on 16 vCPUs (AMD EPYC, Intel Xeon).", "HSE06 single point with a search for lower states in our DFT code, 4 runs (292 to 293 atoms): 33 to 58 s each on one H200.", "HSE06 relaxation in our DFT code, 8 runs (291 atoms): 533 to 1,087 s each on 32 vCPUs (AMD EPYC, Intel Xeon).", "HSE06 single point with a search for lower states in our DFT code, 9 runs (291 atoms): 725 to 5,133 s each on 32 vCPUs (AMD EPYC, Intel Xeon).", "HISS single point with a search for lower states in our DFT code, 8 runs (291 atoms): 808 to 2,241 s each on 32 vCPUs (AMD EPYC, Intel Xeon).", "HISS single point with a search for lower states in our DFT code (292 atoms): 59 s on one H200.", "TASK single point with a search for lower states in our DFT code, 9 runs (291 to 292 atoms): 134 to 1,354 s each on 16 vCPUs (AMD EPYC, Intel Xeon).", "r²SCAN relaxation in our DFT code, 35 runs (294 atoms): 11 to 41 s each on one H100.", "r²SCAN single point with a search for lower states in our DFT code (294 atoms): 16 s on one H100.", "HSE06 relaxation in our DFT code, 3 runs (294 atoms): 15 to 44 s each on one H100.", "HSE06 single point with a search for lower states in our DFT code, 2 runs (294 atoms): 36 to 53 s each on one H100.", "HISS single point with a search for lower states in our DFT code, 2 runs (294 atoms): 51 to 61 s each on one H100.", "TASK single point with a search for lower states in our DFT code, 2 runs (294 atoms): 13 to 17 s each on one H100.", "r²SCAN displacements of hydrogen in our DFT code (294 atoms): 1,122 s on 16 vCPUs (Intel Xeon 6975P-C).", "HSE06 relaxation in our DFT code, 5 runs (293 atoms): 14 to 27 s each on one H200."]}